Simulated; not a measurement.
{"formula": "Ba5CaTe6", "space_group": "C2/m", "property": "electronic permittivity and Born charges", "method": {"name": "HSE06 perturbation theory, with the ions held, on the structure from r²SCAN+rVV10", "program": "dft", "known_error": "In our tests of HSE06 on 19 crystals without moments, the electronic permittivity was typically 2% from the measured one, and at worst 35% too low."}, "notes": ["The indices and the reflectance, at normal incidence, hold well below the gap and above the vibrations, and the polarisability is by Clausius and Mossotti's relation. A single permittivity is a mean over directions, and the single index and the reflectance follow from the mean electronic permittivity. The principal indices are listed lowest first, and the birefringence is their spread.", "Tensors have x along a and y in the plane of a and b, and a Born tensor is that of the atom at its site's listed position, with a row for each direction of the field. An element's sites are numbered in the structure's order.", "The structure's stability wasn't tested in HSE06.", "The values leave out spin–orbit coupling.", "The remaining notes are on the crystal's structure and ground state.", "The gap in r²SCAN+rVV10 is typically 20 to 30% too narrow, by our tests.", "With spin–orbit coupling a gap in r²SCAN+rVV10 is usually too narrow, so it needn't be nearer the real one than the gap without."], "caution": "Some of these results are doubtful; see the notes after them.", "values": {"electronic_permittivity": 5.39, "refractive_index": 2.32, "principal_refractive_indices": [2.32, 2.321, 2.322], "birefringence": 0.002, "reflectance_below_the_gap": 0.158, "electronic_polarisability_Å3_per_formula_unit": 70.2, "electronic_permittivity_tensor": [[5.39, 0, 0], [0, 5.39, 0], [0, 0, 5.39]], "born_charges_e": [{"site": "Ba1", "mean": 2.53, "tensor": [[2.58, 0, 0.11], [0, 2.41, 0], [0.09, 0, 2.59]]}, {"site": "Ba2", "mean": 2.53, "tensor": [[2.45, 0, -0.05], [0, 2.54, 0], [-0.04, 0, 2.59]]}, {"site": "Ba3", "mean": 2.52, "tensor": [[2.58, 0, 0.01], [0, 2.58, 0], [0, 0, 2.4]]}, {"site": "Ca", "mean": 2.41, "tensor": [[2.39, 0, -0.01], [0, 2.39, 0], [0, 0, 2.45]]}, {"site": "Te1", "mean": -2.5, "tensor": [[-2.49, 0, 0.01], [0, -2.52, 0], [0.01, 0, -2.49]]}, {"site": "Te2", "mean": -2.51, "tensor": [[-2.51, -0.02, -0.01], [0, -2.5, 0.02], [-0.01, 0.01, -2.51]]}]}, "structure": {"cell": {"a": 8.469, "b": 14.666, "c": 8.464, "beta": 109.54}, "sites": [["Ba", "2a", 0, 0, 0], ["Ba", "4g", 0, 0.3306, 0], ["Ba", "4h", 0, 0.1658, 0.5], ["Ca", "2d", 0, 0.5, 0.5], ["Te", "4i", 0.2625, 0, 0.7427], ["Te", "8j", 0.2396, 0.3404, 0.7407]], "relaxed_in": "r²SCAN+rVV10", "starting_structure": "a calculated one from the Alexandria database"}, "ground_state": {"method": "r²SCAN+rVV10", "program": "dft", "energy_above_hull_meV_per_atom": 24, "magnetic_order": "none"}, "notes_on_the_results": {"notes": ["Those differ slightly, which adds to the error of any difference between the runs, and can by itself fail a check.", "The field's first k-mesh was too coarse, so HSE06's response is from a finer one."]}, "run_times": {"this_property": ["HSE06 single point (12 atoms, 12 k-points): 17 s on 16 vCPUs (AMD EPYC).", "HSE06 DFPT permittivity and Born charges with their ground state (12 atoms, 12 k-points): 13 min on 32 vCPUs (AMD EPYC).", "r²SCAN DFPT permittivity and Born charges with their ground state (12 atoms, 12 k-points): 73 s on 16 vCPUs (AMD EPYC).", "r²SCAN DFPT permittivity and Born charges with their ground state (12 atoms, 36 k-points, further k-points of its own for the field's response): 47 s on 16 vCPUs (AMD EPYC).", "HSE06 DFPT permittivity and Born charges with their ground state (12 atoms, 36 k-points, further k-points of its own for the field's response): 2.8 min on 32 vCPUs (AMD EPYC).", "Together these used 9.3 vCPU-hours."]}}